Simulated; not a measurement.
{"formula": "CsKNaBi", "space_group": "P-3m1", "property": "band gap under pressure", "method": {"name": "r²SCAN+rVV10, from cells of slightly less and more volume with the shape and atoms relaxed, at 0 K", "program": "dft", "known_error": "In our tests of r²SCAN on nine mostly stiff crystals without moments, the gap's dE/d ln V was on average 1.0 eV from the measured one and its dE/dP 7 meV per GPa, though a soft crystal's error per GPa can be many times that."}, "notes": ["The remaining notes are on the crystal's structure and ground state.", "Without spin–orbit coupling, the gap in r²SCAN+rVV10 of a compound of Pb, Bi or Po can be far wider than the real one, as it is in PbTe and Bi₂Te₃.", "With spin–orbit coupling a gap in r²SCAN+rVV10 is usually too narrow, so it needn't be nearer the real one than the gap without."], "caution": "Some of these results are doubtful; see the notes after them.", "values": {"gap_slope_with_pressure_meV_per_GPa": 134, "gap_slope_with_log_volume_eV": -1.73, "least_direct_gap_slope_with_log_volume_eV": -1.73, "hydrostatic_bulk_modulus_GPa": 12.9}, "structure": {"cell": {"a": 5.764, "c": 11.834}, "sites": [["Cs", "2d", "1/3", "2/3", 0.0909], ["K", "2d", "1/3", "2/3", 0.4189], ["Na", "2c", 0, 0, 0.2794], ["Bi", "2d", "1/3", "2/3", 0.7315]], "relaxed_in": "r²SCAN+rVV10", "starting_structure": "a calculated one from the Open Quantum Materials Database"}, "ground_state": {"method": "r²SCAN+rVV10", "program": "dft", "energy_above_hull_meV_per_atom": 9, "band_gap_eV": 0.44, "band_gap_with_spin_orbit_eV": 0.0, "magnetic_order": "none"}, "notes_on_the_results": {"notes": ["With 2% less and more volume (steps of 0.02 in ln V), and the shape and atoms relaxed, the pressure changes by +0.27 and −0.25 GPa, which is a bulk modulus of 12.9 GPa. Each 1% of volume changes a by 0.28% and c by 0.44%.", "The r²SCAN+rVV10 gap changes by +35 meV when squeezed and by −34 meV when stretched, so dE/d ln V is −1.73 eV and dE/dP is 133.9 meV per GPa.", "The gap stays direct, so the least direct gap has nearly the same slope.", "Spin–orbit coupling closes the gap in r²SCAN+rVV10, so these values, which leave it out, may be far off."]}, "run_times": {"this_property": ["r²SCAN+rVV10 relaxation in a fixed cell, 7 runs (8 atoms, 196 k-points): from 7 s (1 step) to 23 s (4 steps) on 16 vCPUs (Intel Xeon), summing to 86 s.", "r²SCAN+rVV10 single point with band energies, 2 runs (8 atoms, 72 k-points, bands at 43 k-points): 21 to 25 s each on 4 vCPUs (Intel Xeon).", "r²SCAN+rVV10 single point with band energies (8 atoms, 81 k-points, bands at 43 k-points): 9 s on 16 vCPUs (Intel Xeon).", "Together these used 28 vCPU-minutes."]}}